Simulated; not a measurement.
{"formula": "AgInGeSe4", "space_group": "I-4", "property": "Seebeck coefficient against doping and temperature", "of": {"carriers": "electrons"}, "method": {"name": "Boltzmann equation at a constant relaxation time, on HSE06's bands with spin–orbit coupling, as our own script fitted them to its levels and r²SCAN's", "program": "The DFT code and BoltzTraP2 26.3.1", "known_error": "In our only tests with gaps over 1 eV in r²SCAN, on three oxides and TiCoSb, whose gaps reach 2.2 eV, it fell short of all 14 measured coefficients, typically by a third."}, "notes": ["BoltzTraP2 interpolated the bands from 262 k-points that symmetry leaves distinct, and misses further points near the edges by about 2 meV.", "Each mass is that of one parabolic band with as many electrons and the same conductivity or Seebeck coefficient.", "The values without an axis are for grains of all orientations side by side.", "While one sign of carrier conducts, the coefficient depends on how the relaxation time changes with energy, and not on its length. The second set of values has scattering in proportion to the density of states, which in doped crystals missed measurements by more, nearly always falling short, and sometimes had the wrong sign.", "The highest power factor is sought among the dopings of 10¹⁷ to 10²¹ per cm³ that give the coefficient the carriers' own sign, and leave the Fermi level within 0.5 eV of the gap.", "Doping only moves the Fermi level in the static crystal's bands, which is crude at 10²¹ per cm³. Phonon drag and polarons are left out, and whether the crystal can be so doped or so heated isn't calculated.", "The remaining notes are on the crystal's structure and ground state.", "r²SCAN+rVV10 puts Cu's and Ag's filled d levels too high, so such a compound's gap is typically 0.6 to 1.1 eV too narrow, and can close."], "caution": "Some of these results are doubtful; see the notes after them.", "values": {"net_doping_per_cm3": [1e+18, 1e+19, 1e+20, 1e+21], "seebeck_coefficient_microvolt_per_K": {"300 K": [-260, -98, -27, null], "600 K": [-351, -169, -54, null], "900 K": [-409, -220, -84, null]}, "seebeck_coefficient_with_scattering_by_density_of_states_microvolt_per_K": {"300 K": [-209, -60, -4, null], "600 K": [-294, -116, -11, null], "900 K": [-345, -158, -22, null]}, "seebeck_coefficient_by_axis_microvolt_per_K": {"a": {"300 K": [-260, -98, -27, null], "600 K": [-352, -169, -55, null], "900 K": [-410, -221, -85, null]}, "c": {"300 K": [-259, -98, -26, null], "600 K": [-350, -168, -52, null], "900 K": [-407, -218, -80, null]}}, "conductivity_over_relaxation_time_1e18_per_ohm_m_s": {"300 K": [0.17, 1.5, 11, null], "600 K": [0.15, 1.4, 10, null], "900 K": [0.14, 1.3, 9.8, null]}, "conductivity_over_relaxation_time_by_axis_1e18_per_ohm_m_s": {"a": {"300 K": [0.18, 1.6, 11, null], "600 K": [0.16, 1.5, 11, null], "900 K": [0.15, 1.4, 11, null]}, "c": {"300 K": [0.15, 1.4, 9.2, null], "600 K": [0.13, 1.3, 8.9, null], "900 K": [0.12, 1.2, 8.4, null]}}, "fermi_level_above_the_conduction_band_bottom_eV": {"300 K": [-0.01, 0.1, 0.38, null], "600 K": [-0.08, 0.07, 0.37, null], "900 K": [-0.17, 0.03, 0.35, null]}, "conductivity_mass_in_electron_masses": {"300 K": [0.17, 0.18, 0.26, null], "600 K": [0.19, 0.2, 0.27, null], "900 K": [0.2, 0.21, 0.29, null]}, "seebeck_mass_in_electron_masses": {"300 K": [0.16, 0.16, 0.19, null], "600 K": [0.16, 0.17, 0.2, null], "900 K": [0.17, 0.18, 0.21, null]}, "highest_power_factor_over_relaxation_time_1e10_W_per_m_K2_s": {"300 K": 1.6, "600 K": 4.2, "900 K": 7.5}, "doping_at_that_power_factor_per_cm3": {"300 K": 6e+18, "600 K": 2e+19, "900 K": 3e+19}, "seebeck_coefficient_at_that_power_factor_microvolt_per_K": {"300 K": -132, "600 K": -136, "900 K": -138}, "gap_of_these_bands_eV": 1.76}, "structure": {"cell": {"a": 5.772, "c": 10.904}, "sites": [["Ag", "2a", 0, 0, 0], ["In", "2c", 0, 0.5, 0.25], ["Ge", "2b", 0, 0, 0.5], ["Se", "8g", 0.2012, 0.2572, 0.6324]], "relaxed_in": "r²SCAN+rVV10", "starting_structure": "a calculated one from the Materials Project"}, "ground_state": {"method": "r²SCAN+rVV10", "program": "dft", "energy_above_hull_meV_per_atom": 0, "magnetic_order": "none"}, "notes_on_the_results": {"notes": ["The bands are r²SCAN's, corrected by a fit to HSE06's own levels at 36 k-points. Near the edges the fit misses a point that is left out of it by about 3 meV, on average.", "The bands have a gap of 1.76 eV, against a gap of 1.30 eV in r²SCAN with spin–orbit coupling.", "Within 0.3 eV of their bottom, the conduction bands have minima at Γ (one valley).", "A null Seebeck coefficient at one doping is where the Fermi level would lie over 0.5 eV beyond the gap, which wasn't calculated."]}, "run_times": {"this_property": ["r²SCAN single point, 2 runs (7 atoms): 7 s (4×4×4 k-mesh) and 16 s (200 k-points) on 4 vCPUs (AMD EPYC).", "r²SCAN single point with band energies, 2 runs (7 atoms, 4×4×4 k-mesh): 11 s (bands at 18 k-points) and 15 s (bands at 62 k-points) on 4 vCPUs (AMD EPYC).", "r²SCAN+SOC single point with band energies, 6 runs (7 atoms, 4×4×4 k-mesh): from 10 s (bands at 16 k-points) to 51 s (bands at 127 k-points) on 16 vCPUs, summing to 2.5 min.", "r²SCAN+SOC single point with band energies, 2 runs (7 atoms, 4×4×4 k-mesh, bands at 6 k-points): 22 to 23 s each on 4 vCPUs (AMD EPYC).", "Gaussian-process model of a hybrid's correction to the bands, 3 runs: 1 to 2 s each on 4 vCPUs (AMD EPYC), summing to 5 s.", "HSE06+SOC single point with band energies, 2 runs (7 atoms, 3×3×3 k-mesh, light settings): 82 s (bands at 12 k-points) and 2.3 min (bands at 18 k-points) on 16 vCPUs (AMD EPYC).", "BoltzTraP2, band interpolation and Boltzmann transport (7 atoms, 12 bands, 262 irreducible k-points): 16 s on 4 vCPUs (AMD EPYC).", "BoltzTraP2, band interpolation and search for valleys (7 atoms, 12 bands, 262 irreducible k-points): 14 s on 4 vCPUs (AMD EPYC).", "Together these used 1.8 vCPU-hours."]}}